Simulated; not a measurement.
{"formula": "PrPt2", "space_group": "Fd-3m", "property": "relaxed structure and ground state", "method": {"name": "vdW-DF-cx", "program": "VASP 6.6.1", "in_general": "The crystal is relaxed with density functional theory in VASP, a plane-wave PAW code, using vdW-DF-cx, a nonlocal van der Waals functional, with spin. DFT starts from a learned potential's guess (PET-MAD or PET-OMat) where that lies near the starting structure, and from the starting structure too where the guess goes far. A few collinear magnetic orders are tried wherever a moment survives, and the relaxation keeps the starting symmetry unless such an order lowers it. All this is at 0 K, for perfectly ordered crystals, without zero-point energy, spin–orbit coupling or a Hubbard U. VASP gives the energies, forces and stresses, and our own optimiser moves the atoms and the cell, with the stress corrected for the finite cutoff.", "caveats": ["Holding 4f in the core can leave false steps in formation energy against La and Lu, which keep it in the valence. We haven't measured them in vdW-DF-cx. A frozen 4f shell overstates the lanthanides' contraction. In our r²SCAN tests against measured cells, insulators' volumes were typically 2% too large with Pr or Nd and 1 to 2% too small with Dy to Tm, against 0.5% too large with Y, La or Lu.", "Our PAW files hold the 4f electrons of Pr in the core, as those of a trivalent ion, so its 4f moments and levels are left out unless a method treats that shell by name."]}, "notes": ["Pr is calculated as trivalent, with its 4f electrons held in the core, so their moment and levels are left out.", "Holding 4f in the core can leave false steps in formation energy against La and Lu, which keep it in the valence. We haven't measured them in vdW-DF-cx. A frozen 4f shell overstates the lanthanides' contraction. In our r²SCAN tests against measured cells, insulators' volumes were typically 2% too large with Pr or Nd and 1 to 2% too small with Dy to Tm, against 0.5% too large with Y, La or Lu."], "structure": {"origin_choice": 2, "cell": {"a": 7.739}, "sites": [["Pr", "8a", 0.125, 0.125, 0.125], ["Pt", "16d", 0.5, 0.5, 0.5]], "relaxed_in": "vdW-DF-cx", "starting_structure": "a measured one from the Crystallography Open Database", "before_relaxation": {"space_group": "Fd-3m", "origin_choice": 2, "cell": {"a": 7.709}, "sites": [["Pr", "8a", 0.125, 0.125, 0.125], ["Pt", "16d", 0.5, 0.5, 0.5]]}}, "values": {"volume_Å3_per_atom": 19.31, "density_g_per_cm3": 15.22, "formation_energy_eV_per_atom": -1.043, "band_gap_eV": 0.0, "magnetic_order_without_4f_moments": "none"}, "measured": ["Measured at an unlisted temperature: a = 7.709 Å (Cryst. Electr. Field Eff. f-Electron Magn., Proc. 4th Int. Conf. 1981, 13, 1982; COD 1538203). The relaxed volume is 1.2% larger."], "notes_on_the_results": {"notes": ["Relaxed PrPt₂: space group Fd-3m, 6 atoms in the primitive cell, 19.31 Å³ per atom, 15.22 g/cm³", "Neighbours: Pr has 12 Pt at 3.21 Å and 4 Pr at 3.35 Å. Pt has 6 Pt at 2.74 Å and 6 Pr at 3.21 Å [icosahedron].", "Formation energy: −1.043 eV per atom, from double hcp Pr (space group P6_3/mmc) and fcc Pt (space group Fm-3m).", "Magnetism: no moments. No lower state came from starting with parallel spins. Pr's 4f moment is left out, since its 4f electrons are held in the core.", "Band gap (vdW-DF-cx): none, so it is a metal. Its electrons could fill whole bands, but these overlap the next by at least 0.76 eV. The density of states at the Fermi level, averaged over about 0.1 eV, is 0.28 per eV per atom."]}, "run_times": {"this_calculation": ["The learned potential PET-OMat, first guess at the structure, which DFT may not use (6 atoms): 7 s on 4 vCPUs (Intel Xeon).", "VASP, vdW-DF-cx single point, 4 runs (6 atoms): from 30 s (6×6×6 k-mesh, light settings) to 56 s (6×6×6 k-mesh, spin-polarised, light settings) on 16 vCPUs (AMD EPYC), summing to 2.6 min.", "The learned potential PET-OMat, finite-difference Hessian to precondition DFT's relaxation (6 atoms): 8 s on 4 vCPUs (AMD EPYC).", "VASP, vdW-DF-cx relaxation (6 atoms, 6×6×6 k-mesh, 3 steps): 85 s on 16 vCPUs (AMD EPYC).", "VASP, vdW-DF-cx single point with band energies (6 atoms, 7×7×7 k-mesh, bands at 224 k-points): 1.9 min on 16 vCPUs (AMD EPYC).", "Together these used 96 vCPU-minutes."]}}